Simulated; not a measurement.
{"formula": "Sr2ZnTiS5", "space_group": "Cmc2_1", "property": "phonon spectrum", "method": {"name": "harmonic phonons by finite displacements in r²SCAN", "program": "Our DFT code for the forces and phonopy 4.13 for the interpolation, with our own scripts for the force constants and sums", "known_error": "In our tests of r²SCAN, 11 of 136 crystals with a measured structure had an imaginary mode, and in 7 crystals whose lowest mode was at 20i to 73i cm⁻¹, VASP's lay within 9 cm⁻¹ of it."}, "notes": ["The force constants are from frozen waves at 6 distinct wavevectors, on a superlattice that is at least 7 Å across.", "The LO–TO splitting is from Born charges and ε∞ found by perturbation theory in our DFT code with r²SCAN.", "The optical frequencies at Γ are without the shift of the longitudinal modes.", "The zone's boundary is listed only where a wave doubles the cell.", "The dispersion's lines are in the reciprocal axes of the conventional cell, and run from Γ up to the wave that doubles the primitive cell. A point with * is interpolated, which is least sure for the lowest branches, and can make a real mode imaginary. At ζ = 0 the longitudinal modes have their shift for that direction. On a superlattice under 10 Å across, a low mode with * can be off by half or more, as one was in our test of HfVGe.", "A negative frequency is an imaginary one.", "Wavevectors q are in the reciprocal axes of the conventional cell. After ≡ comes the shortest equivalent one."], "caution": "Some of these results are doubtful; see the notes after them.", "values": {"has_imaginary_modes": true, "most_imaginary_frequency_cm-1": -140, "most_imaginary_at": "Γ", "highest_frequency_cm-1": 385, "optical_frequencies_at_gamma_cm-1": [-140, -132, 53, 58, 65, 65, 70, 76, 82, 86, 92, 94, 99, 106, 110, 115, 117, 118, 124, 124, 128, 145, 164, 184, 190, 195, 199, 206, 207, 209, 219, 221, 221, 231, 239, 248, 249, 253, 266, 269, 285, 290, 299, 299, 315, 323, 323, 333, 336, 346, 363], "highest_longitudinal_frequency_at_gamma_cm-1": 383, "frequencies_at_zone_boundary_cm-1": {"q = (1, 0, 0) ≡ (0, 1, 0)": [-139, -132, 32, 45, 54, 55, 57, 61, 69, 72, 73, 73, 80, 80, 89, 94, 99, 107, 119, 122, 123, 124, 131, 138, 145, 167, 183, 193, 194, 196, 205, 207, 216, 220, 221, 222, 230, 240, 243, 246, 262, 264, 278, 288, 293, 300, 307, 317, 323, 323, 343, 346, 373, 385], "q = (0, 0, 1/2)": [-136, -136, 36, 36, 40, 40, 57, 57, 66, 66, 81, 81, 84, 84, 99, 99, 104, 104, 116, 116, 119, 119, 136, 136, 160, 160, 188, 188, 197, 197, 206, 206, 218, 218, 221, 221, 234, 234, 251, 251, 260, 260, 284, 284, 296, 296, 315, 315, 323, 323, 337, 337, 359, 359], "q = (1, 0, 1/2) ≡ (0, 1, 1/2)": [-135, -135, 39, 39, 54, 54, 61, 61, 65, 65, 70, 70, 83, 83, 100, 100, 101, 101, 114, 114, 123, 123, 135, 135, 156, 156, 188, 188, 194, 194, 206, 206, 221, 221, 221, 221, 234, 234, 242, 242, 264, 264, 287, 287, 297, 297, 310, 310, 323, 323, 345, 345, 377, 377], "q = (1/2, 1/2, 0)": [-108, -107, 48, 50, 77, 78, 88, 89, 93, 95, 97, 105, 108, 108, 113, 115, 128, 128, 149, 152, 158, 164, 171, 176, 185, 191, 192, 194, 204, 206, 210, 218, 218, 219, 229, 229, 246, 251, 253, 255, 258, 259, 266, 269, 283, 286, 293, 297, 322, 322, 325, 333, 352, 363], "q = (1/2, 1/2, 1/2)": [-107, -107, 49, 49, 78, 78, 91, 91, 93, 93, 101, 101, 108, 108, 114, 114, 126, 126, 150, 150, 162, 162, 175, 175, 187, 187, 193, 193, 204, 204, 218, 218, 218, 218, 225, 225, 249, 249, 256, 256, 260, 260, 268, 268, 283, 283, 295, 295, 323, 323, 327, 327, 359, 359]}, "dispersion_cm-1": {"(ζ, 0, 0)": {"ζ = 0": [-132, 0, 0, 0, 53, 58, 65, 65, 70, 71, 76, 86, 88, 92, 94, 99, 110, 110, 115, 118, 124, 124, 128, 145, 164, 176, 184, 193, 195, 199, 206, 209, 213, 219, 221, 231, 239, 248, 249, 253, 266, 269, 285, 290, 290, 299, 299, 315, 323, 333, 336, 342, 346, 363], "ζ = 1/2*": [-108, -107, 48, 50, 76, 79, 88, 88, 93, 96, 97, 106, 108, 110, 112, 114, 128, 128, 150, 152, 158, 164, 171, 177, 184, 190, 193, 194, 204, 205, 212, 218, 218, 219, 229, 229, 247, 250, 253, 256, 257, 261, 263, 270, 284, 285, 293, 297, 322, 323, 324, 333, 352, 363], "ζ = 1": [-139, -132, 32, 45, 54, 55, 57, 61, 69, 72, 73, 73, 80, 80, 89, 94, 99, 107, 119, 122, 123, 124, 131, 138, 145, 167, 183, 193, 194, 196, 205, 207, 216, 220, 221, 222, 230, 240, 243, 246, 262, 264, 278, 288, 293, 300, 307, 317, 323, 323, 343, 346, 373, 385]}, "(0, ζ, 0)": {"ζ = 0": [-140, -132, 0, 0, 0, 53, 59, 65, 65, 70, 76, 82, 86, 92, 96, 99, 106, 110, 115, 117, 118, 124, 128, 132, 145, 166, 184, 190, 195, 199, 206, 207, 215, 219, 221, 221, 234, 239, 248, 250, 266, 269, 284, 290, 294, 299, 299, 319, 323, 323, 333, 346, 362, 383], "ζ = 1/2*": [-139, -132, 24, 29, 41, 49, 57, 67, 67, 71, 74, 75, 79, 88, 93, 95, 108, 113, 116, 119, 124, 124, 124, 129, 150, 165, 184, 191, 194, 198, 205, 208, 214, 220, 221, 223, 232, 237, 246, 249, 264, 265, 281, 288, 292, 299, 305, 318, 323, 323, 339, 346, 367, 384], "ζ = 1": [-139, -132, 32, 45, 54, 55, 57, 61, 69, 72, 73, 73, 80, 80, 89, 94, 99, 107, 119, 122, 123, 124, 131, 138, 145, 167, 183, 193, 194, 196, 205, 207, 216, 220, 221, 222, 230, 240, 243, 246, 262, 264, 278, 288, 293, 300, 307, 317, 323, 323, 343, 346, 373, 385]}, "(0, 0, ζ)": {"ζ = 0": [-140, -132, 0, 0, 0, 58, 60, 65, 65, 70, 76, 82, 86, 94, 99, 101, 106, 110, 116, 117, 118, 124, 124, 136, 154, 164, 184, 190, 199, 200, 206, 207, 209, 221, 221, 221, 231, 243, 249, 253, 253, 268, 279, 285, 294, 299, 315, 318, 323, 323, 336, 337, 354, 363], "ζ = 1/4*": [-138, -133, 19, 21, 31, 51, 57, 59, 65, 76, 79, 82, 83, 90, 100, 100, 102, 106, 116, 117, 117, 122, 131, 136, 156, 163, 185, 190, 198, 199, 206, 207, 212, 221, 221, 221, 231, 240, 250, 252, 255, 265, 282, 285, 294, 298, 315, 317, 323, 323, 336, 337, 356, 362], "ζ = 1/2": [-136, -136, 36, 36, 40, 40, 57, 57, 66, 66, 81, 81, 84, 84, 99, 99, 104, 104, 116, 116, 119, 119, 136, 136, 160, 160, 188, 188, 197, 197, 206, 206, 218, 218, 221, 221, 234, 234, 251, 251, 260, 260, 284, 284, 296, 296, 315, 315, 323, 323, 337, 337, 359, 359]}}, "density_of_states": {"bin_width_cm-1": 20, "percent_of_modes": [0, 1, 5, 6, 9, 8, 6, 5, 4, 7, 8, 7, 8, 4, 7, 2, 6, 4, 1, 0], "percent_imaginary": 2.4}, "mean_frequency_cm-1": null, "zero_point_energy_meV_per_atom": null, "vibrational_entropy_J_per_K_mol_atoms": null, "isochoric_heat_capacity_J_per_K_mol_atoms": null}, "structure": {"cell": {"a": 3.819, "b": 17.134, "c": 12.116}, "sites": [["Sr", "4a", 0, 0.1098, 0], ["Sr", "4a", 0, 0.1277, 0.38], ["Zn", "4a", 0, 0.4404, 0.2387], ["Ti", "4a", 0, 0.2139, 0.6689], ["S", "4a", 0, 0.0677, 0.6341], ["S", "4a", 0, 0.2829, 0.0357], ["S", "4a", 0, 0.3015, 0.3066], ["S", "4a", 0, 0.3501, 0.6837], ["S", "4a", 0, 0.4998, 0.4037]], "relaxed_in": "r²SCAN", "starting_structure": "a calculated one from the Alexandria database"}, "ground_state": {"method": "r²SCAN", "program": "our DFT code", "energy_above_hull_meV_per_atom": 50, "magnetic_order": "none"}, "notes_on_the_results": {"notes": ["There are imaginary modes at 6 of the 6 wavevectors that were calculated. The lowest calculated mode is 140i cm⁻¹ at Γ. It has 80% of its kinetic energy on Ti and 19% on S, and moves the atoms mostly along a. Ti moves furthest. So the crystal would distort at 0 K, unless zero-point motion prevents it. Heat can make such a structure stable, which harmonic phonons can't show.", "The sums over the modes don't count as values, since they need every mode to be real. With every imaginary mode, which is 2.4% of all, taken as a real one of the same size, the sums over the zone give a mean frequency of 187 cm⁻¹, a zero-point energy of 34.8 meV per atom, and at 298 K an entropy of 32.2 and a heat capacity of 23.0 J/(K·mol of atoms).", "The remaining notes are on the crystal's structure and ground state.", "At its size, the gap in r²SCAN is typically 20 to 40% too narrow, by our tests, and can be under half the real one."]}, "run_times": {"this_property": ["Our DFT code, r²SCAN single point, 145 runs: from 17 s (18 atoms, 160 k-points) to 2.4 min (36 atoms, 80 k-points) on 16 vCPUs, summing to 2.7 h.", "Our DFT code, r²SCAN DFPT permittivity and Born charges with their ground state (18 atoms, 120 k-points, 675-point k-mesh for the density and further k-points of its own for the field's response): 4.2 min on 16 vCPUs (Intel Xeon).", "phonopy, phonon spectrum and thermal properties from given force constants (18 atoms): 9 s on 4 vCPUs (Intel Xeon).", "phonopy, phonon density of states from given force constants (18 atoms): 3 s on 4 vCPUs (Intel Xeon).", "phonopy, phonon dispersion from given force constants (18 atoms): 1 s on 4 vCPUs (Intel Xeon).", "Together these used 44 vCPU-hours."]}}